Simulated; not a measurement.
{"formula": "CsAgC2", "space_group": "P4_2/mmc", "property": "band gap", "method": {"name": "HSE06, without phonons or spin–orbit coupling, but for the values that name the coupling", "program": "dft", "known_error": "In our tests on 80 compounds of Cu or Ag, HSE06 missed the measured gap by 0.35 eV on average, and was usually too narrow."}, "values": {"band_gap_eV": 3.46, "gap_type": "direct", "valence_top_at": "M", "conduction_bottom_at": "M", "least_direct_gap_eV": 3.46, "band_gap_with_spin_orbit_eV": 3.44}, "structure": {"cell": {"a": 5.276, "c": 8.698}, "sites": [["Cs", "2e", 0, 0, 0.25], ["Ag", "2b", 0.5, 0.5, 0], ["C", "4k", 0.1175, 0.5, 0.5]], "relaxed_in": "r²SCAN", "starting_structure": "a calculated one from the Materials Project"}, "ground_state": {"method": "r²SCAN", "program": "dft", "energy_above_hull_meV_per_atom": 360, "band_gap_eV": 2.69, "magnetic_order": "none"}, "notes_on_the_results": {"notes": ["The gap with spin–orbit coupling is HSE06's, less the 0.02 eV that the coupling takes from the gap in r²SCAN on this structure."]}, "run_times": {"this_property": ["HSE06 single point with band energies (8 atoms, 75 k-points, bands at 4 k-points): 14 s on 16 vCPUs (AMD EPYC).", "r²SCAN+SOC single point with band energies (8 atoms, 36 k-points, with a search for the band edges over many further k-points): 6 s on 16 vCPUs (AMD EPYC).", "Together these used 5.3 vCPU-minutes.", "Of these, the runs added for a study of the band edges with spin–orbit coupling (methods run: r²SCAN+SOC) used 96 vCPU-seconds.", "A calculation may also rest on runs that weren't added for it."]}}